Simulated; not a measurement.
{"property": "how strain changes a hop's barrier", "host": "zinc-blende ZnS", "formula": "ZnS", "defect": "N on a site of S paired with a vacancy of S", "symbol": "N_S–v_S", "method": "Plane-wave PAW DFT in our DFT code, in a supercell of 256 sites with one k-point away from Γ, Gaussian smearing of 0.01 eV and no symmetry, at 0 K and without vibrations, dispersion or spin–orbit coupling. The starts are the lowest form and the highest saddle of the lowest path for long-range travel that a search with elastic bands had found in r²SCAN, without strain and with an older build. That path keeps the vacancy within 5.3 Å of the guest. r²SCAN relaxed the atoms to 0.005 eV/Å without strain, and to 0.01 at each strain of the series. The saddle, to twice those forces, came from a minimum-mode search that tested its curvature and order once but not its ends, and was mostly followed by relaxations across that mode and our own Newton steps along it. HSE06 and PBEsol each moved the atoms again, without strain. Each method has its own lattice and elastic constants, and its cutoff's middle is 570 eV in r²SCAN, 510 eV in HSE06 and 510 eV in PBEsol. Each relaxed cell was searched for lower electronic states. A strained one starts from the unstrained structure and magnetic order, so another form may come lower under strain. Dipoles come from the stress less the perfect supercell's, averaged over the defect's own symmetry. Charged formation energies have Kumagai and Oba's correction, with r²SCAN's static permittivity and its slope in the strain. Their dipoles take the band edge's own slope, in place of the program's estimated offset. A barrier is a plain difference of energies.", "known_error": "This kind missed its check against measurements. The main methods missed five measured migration volumes, all small, by 93% of their mean size on average. Only one was in a host with a gap, germanium, where r²SCAN has the right sign but over twice the size. No saddle's anisotropy was checked. A migration volume can depend on the supercell's size, mostly in oxides and Ge. In r²SCAN a larger supercell changed 13 of 77 migration volumes by over 10% and 0.5 Å³, with a median of 19% among those. Ten of them were among the 32 in oxides, and two among the five in Ge.", "definitions": "Strain and stress are positive in tension. The conventional cell's a lies along x and its b in the plane of x and y, and tensors are listed as xx, yy, zz, yz, xz and xy. The elastic dipole is minus the formation energy's slope in the strain, with the atoms' chemical potentials fixed. The relaxation volume is that energy's slope in the pressure, where 1 Å³ is 6.24 meV/GPa. It's the crystal's change of volume at a fixed number of sites. An atom's listed neighbours are only its nearest, and may leave out bonds that are over about a tenth longer. So these volumes and the series leave out the new site that a vacancy's atom may take elsewhere, which its formation volume and enthalpy would include. A charged defect's values depend on where its electrons go, and have the Fermi level tied to the valence band's top unless they name the conduction band. Where a strain splits either edge, dipoles and slopes take its mean. The barrier is the saddle's energy over the lowest form's, which needn't lie beside it, and leaves out the defect's formation. The migration dipole is the saddle's less the mean over the lowest form's orientations, and a positive migration volume means that pressure raises the barrier. Under biaxial strain the crystal is a film on the named plane with a free face, and under uniaxial stress a bar along the named direction with free sides, both by linear elasticity. Slopes are for the printed orientation under each equivalent plane or direction. The series takes at each sign the one that lowers the energy most, as if the defect could turn, and does so for the form and the saddle separately, so it gives the easiest copy of this hop, which needn't be enough for long-range travel. The barrier's slopes hold only while a strain splits the lowest form's orientations by less than kT.", "notes": ["This charge needn't be the stable one at a given Fermi level.", "The series has no value for the saddle at a volume change of -1.5% and a biaxial strain of -2%, since the search left this saddle."], "host_crystal": {"space_group": "F-43m", "a_b_c_Å": {"r²SCAN": [5.39, 5.39, 5.39], "HSE06": [5.425, 5.425, 5.425], "PBEsol": [5.356, 5.356, 5.356]}, "volume_per_atom_Å3": {"r²SCAN": 19.58, "HSE06": 19.96, "PBEsol": 19.21}, "bulk_modulus_GPa": {"r²SCAN": 79, "HSE06": 75, "PBEsol": 79}, "elastic_constants_in_r²SCAN_GPa": {"C11": 107, "C12": 64, "C44": 50}, "band_gap_eV": {"r²SCAN": 2.71, "HSE06": 3.28, "PBEsol": 2.09}, "gap_under_pressure_meV_per_GPa": {"r²SCAN": 58.5, "HSE06": 63.2, "PBEsol": 54.6}}, "lowest_form": {"charge": 1, "net_spin_μB": 0, "structure_in_r²SCAN": {"point_group_within_0.04_Å": "m", "in_words": "One N has 4 Zn at 1.89 to 1.98 Å, and lies on a site of S, which in the perfect crystal has 4 neighbours at a mean 2.33 Å. A site of S, which in the perfect crystal has 4 neighbours at a mean 2.33 Å, is empty, with 4 Zn at 2.91 to 2.98 Å from its middle. The host's other largest moves are Zn by 0.72 Å, Zn by 0.59 Å, Zn by 0.57 Å and Zn by 0.57 Å.", "nearest_atoms_Å": ["N 1.38 -1.38 0.00", "Zn 0.48 -0.48 1.40", "Zn 0.22 -2.51 -1.09", "Zn 2.51 -0.22 -1.09", "Zn 2.54 -2.54 1.12", "Zn -3.04 -0.32 -1.69", "Zn 0.32 3.04 -1.69", "Zn -3.07 3.07 1.68"]}, "Bader_charges_and_volumes_in_r²SCAN": "N -1.48 e and 15.9 Å³; the perfect host's S -0.97 e and 26.1 Å³; the perfect host's Zn +0.97 e and 13.1 Å³", "elastic_dipole_eV": {"r²SCAN": [-0.4, -0.4, -1.6, 0.0, 0.0, -1.2], "HSE06": [-0.4, -0.4, -1.6, 0.0, 0.0, -1.2], "PBEsol": [-0.2, -0.2, -1.3, 0.0, 0.0, -1.1]}, "relaxation_volume_Å3": {"r²SCAN": -1.7, "HSE06": -1.7, "PBEsol": -1.2}, "relaxation_volume_with_the_Fermi_level_at_the_conduction_band_Å3": {"r²SCAN": 7.6, "HSE06": 8.4, "PBEsol": 7.6}}, "saddle": {"charge": 1, "net_spin_μB": 0, "structure_in_r²SCAN": {"point_group_within_0.04_Å": "2", "in_words": "One N lies between the sites, with 3 Zn at 1.85 to 1.93 Å. A site of S, which in the perfect crystal has 4 neighbours at a mean 2.33 Å, is empty, with 1 Zn at 1.98 Å, 1 Zn at 2.44 Å, 1 Zn at 2.67 Å and 1 Zn at 2.90 Å from its middle. A site of S, which in the perfect crystal has 4 neighbours at a mean 2.33 Å, is empty, with 1 Zn at 1.98 Å, 1 Zn at 2.44 Å, 1 Zn at 2.68 Å and 1 Zn at 2.90 Å from its middle. The host's other largest moves are Zn by 1.02 Å, Zn by 1.02 Å, Zn by 0.57 Å and Zn by 0.57 Å.", "nearest_atoms_Å": ["N 0.00 0.00 -0.23", "Zn 0.00 0.00 1.63", "Zn 1.79 0.30 -0.89", "Zn -1.79 -0.30 -0.89", "Zn 0.19 2.82 -1.50", "Zn -0.19 -2.82 -1.50", "Zn 2.99 -3.03 1.80", "Zn -2.99 3.03 1.80"]}, "Bader_charges_and_volumes_in_r²SCAN": "N -1.48 e and 20.1 Å³", "elastic_dipole_eV": {"r²SCAN": [-6.1, 2.1, 7.6, 0.0, 0.0, -2.6], "HSE06": [-4.7, 4.0, 8.8, 0.0, 0.0, -3.1], "PBEsol": [-10.2, -4.4, 3.0, 0.0, 0.0, -1.8]}, "relaxation_volume_Å3": {"r²SCAN": 2.5, "HSE06": 5.8, "PBEsol": -7.9}, "relaxation_volume_with_the_Fermi_level_at_the_conduction_band_Å3": {"r²SCAN": 11.9, "HSE06": 16.0, "PBEsol": 0.9}}, "hop": {"largest_moves_between_its_ends": "N by (-2.8, 2.8, 0.0) Å, Zn by (-1.0, 1.0, 0.0) Å and Zn by (-0.6, -0.5, -0.6) Å", "barrier_eV": {"r²SCAN": 2.8, "HSE06": 2.78, "PBEsol": 2.69}, "migration_dipole_eV": {"r²SCAN": [-5.2, 3.0, 8.5, 0.0, 0.0, -2.6], "HSE06": [-3.8, 4.8, 9.7, 0.0, 0.0, -3.1], "PBEsol": [-9.6, -3.8, 3.6, 0.0, 0.0, -1.8]}, "migration_volume_Å3": {"r²SCAN": 4.2, "HSE06": 7.6, "PBEsol": -6.7}, "slopes_of_the_barrier": {"meV_per_%_of_biaxial_strain": {"(0 0 1)": {"r²SCAN": 124, "HSE06": 104, "PBEsol": 177}, "(0 1 0)": {"r²SCAN": 3, "HSE06": -1, "PBEsol": 14}, "(1 0 0)": {"r²SCAN": -177, "HSE06": -190, "PBEsol": -113}}, "meV_per_%_of_strain_under_uniaxial_stress": {"[1 1 0]": {"r²SCAN": 89, "HSE06": 83, "PBEsol": 108}, "[1 -1 0]": {"r²SCAN": 38, "HSE06": 23, "PBEsol": 73}, "[1 0 -1], [1 0 1]": {"r²SCAN": 2, "HSE06": -1, "PBEsol": 7}, "[0 1 1], [0 1 -1]": {"r²SCAN": -91, "HSE06": -97, "PBEsol": -58}}}, "classical_rates_with_an_assumed_prefactor_of_1e13_per_s": {"at_400_°C": {"log10_of_hops_per_s": {"r²SCAN": -8.0, "HSE06": -7.8, "PBEsol": -7.2}, "factor_at_1_GPa_of_pressure": {"r²SCAN": 0.64, "HSE06": 0.44, "PBEsol": 2.1}, "range_of_the_methods_in_decades": 0.8}}}, "agreement_of_the_methods": "Each of the defect's volumes and slopes has 3 methods. Of the 11 that aren't close to zero, they differ on the sign of 3 (the volume of the saddle, the migration volume and the biaxial slope for the barrier on (0 1 0)), and their range is a median 42% of the largest size. With r²SCAN in VASP at 600 eV, on the same lattice, elastic constants and k-points, the migration volume is 4.3 Å³ against 4.2, which differs by 0% of the host's volume per atom. Its dipole's components change by up to 0.1 eV and its principal values by 0.1, of at most 8.5.", "series_in_r²SCAN": {"hydrostatic_pressure": {"volume_change_%": [-1.5, 0.0, 1.5], "pressure_GPa": [1.22, 0.0, -1.14], "lowest_form": {"mean_distance_from_N_to_its_4_nearest_Zn_Å": [1.939, 1.945, 1.952], "mean_distance_from_an_empty_site_of_S_to_its_neighbours_Å": [2.899, 2.928, 2.959]}, "saddle": {"mean_distance_from_N_to_its_3_nearest_Zn_Å": [null, 1.904, 1.889], "mean_distance_from_an_empty_site_of_S_to_its_neighbours_Å": [null, 2.497, 2.55]}, "barrier_eV": [null, 2.799, 2.749]}, "biaxial_strain_on_(0 0 1)_unless_another_is_named": {"strain_%": [-2.0, -1.0, 0.0, 1.0, 2.0], "stress_GPa": [-2.03, -0.98, 0.0, 0.92, 1.78], "volume_change_per_unit_strain": 0.8, "lowest_form": {"plane": ["(0 1 0)", "(0 1 0)", null, "(0 0 1)", "(0 0 1)"], "mean_distance_from_N_to_its_4_nearest_Zn_Å": [1.937, 1.941, 1.945, 1.948, 1.951], "mean_distance_from_an_empty_site_of_S_to_its_neighbours_Å": [2.897, 2.915, 2.928, 2.948, 2.968]}, "saddle": {"plane": [null, "(0 0 1)", null, "(1 0 0)", "(1 0 0)"], "mean_distance_from_N_to_its_3_nearest_Zn_Å": [null, 1.958, 1.904, 1.89, 1.881], "mean_distance_from_an_empty_site_of_S_to_its_neighbours_Å": [null, 2.419, 2.497, 2.534, 2.566]}, "barrier_eV": [null, 2.666, 2.799, 2.632, 2.457]}, "uniaxial_stress_along_[1 1 0]_unless_another_is_named": {"strain_%": [-1.0, 0.0, 1.0], "stress_GPa": [-0.99, 0.0, 0.96], "volume_change_per_unit_strain": 0.41, "lowest_form": {"direction": ["[1 0 -1]", null, "[1 -1 0]"], "mean_distance_from_N_to_its_4_nearest_Zn_Å": [1.943, 1.945, 1.946], "mean_distance_from_an_empty_site_of_S_to_its_neighbours_Å": [2.921, 2.928, 2.94]}, "saddle": {"direction": ["[1 1 0]", null, "[0 1 1]"], "mean_distance_from_N_to_its_3_nearest_Zn_Å": [1.911, 1.904, 1.896], "mean_distance_from_an_empty_site_of_S_to_its_neighbours_Å": [2.476, 2.497, 2.518]}, "barrier_eV": [2.712, 2.799, 2.726]}}, "run_times": ["r²SCAN relaxation and search for lower states of the perfect supercell, in our DFT code (256 atoms): 295 s on 32 vCPUs (AMD EPYC).", "r²SCAN relaxation and search for lower states, in our DFT code (255 atoms): 356 s on 32 vCPUs (Intel Xeon).", "r²SCAN relaxations and searches for lower states under strain of the perfect supercell, in our DFT code, 8 runs (256 atoms): 405 to 1,006 s each on 32 vCPUs (AMD EPYC, Intel Xeon).", "r²SCAN relaxations and searches for lower states under strain, in our DFT code (255 atoms): 2,053 s on 32 vCPUs (Intel Xeon).", "r²SCAN saddle search and search for lower states, in our DFT code (255 atoms): 879 s on 32 vCPUs (AMD EPYC).", "r²SCAN saddle searches and searches for lower states under strain, in our DFT code (255 atoms): 8,082 s on 32 vCPUs (Intel Xeon).", "HSE06 relaxation and search for lower states of the perfect supercell, in our DFT code (256 atoms): 72 s on one H200.", "HSE06 relaxation and search for lower states, in our DFT code (255 atoms): 83 s on one H100.", "HSE06 saddle search and search for lower states, in our DFT code (255 atoms): 84 s on one H100.", "PBEsol relaxation and search for lower states of the perfect supercell, in our DFT code (256 atoms): 207 s on 32 vCPUs (AMD EPYC).", "PBEsol relaxation and search for lower states, in our DFT code (255 atoms): 188 s on 32 vCPUs (Intel Xeon).", "PBEsol saddle search and search for lower states, in our DFT code (255 atoms): 1,001 s on 32 vCPUs (Intel Xeon)."]}